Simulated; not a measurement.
{"formula": "Li3CuO3", "space_group": "P4_2/mnm", "property": "Seebeck coefficient against doping and temperature", "of": {"carriers": "holes"}, "method": {"name": "Boltzmann equation at a constant relaxation time, on r²SCAN's bands with spin–orbit coupling", "program": "The DFT code and BoltzTraP2 26.3.1", "known_error": "In our only tests with gaps over 1 eV in r²SCAN, on three oxides and TiCoSb, whose gaps reach 2.2 eV, it fell short of all 14 measured coefficients, typically by a third. Our checks add no k-points between the lines that a note describes, so a value can occasionally be off by several times what they show, above all where many bands cross near an edge, as in a supercell."}, "notes": ["Each mass is that of one parabolic band with as many holes and the same conductivity or Seebeck coefficient. Those are of the holes alone, and count the undoped crystal's own among them.", "The values without an axis are for grains of all orientations side by side.", "While one sign of carrier conducts, the coefficient depends on how the relaxation time changes with energy, and not on its length. The second set of values has scattering in proportion to the density of states, which in doped crystals missed measurements by more, nearly always falling short, and sometimes had the wrong sign.", "Doping only moves the Fermi level in the static crystal's bands, which is crude at 10²¹ per cm³. Phonon drag and polarons are left out, and whether the crystal can be so doped or so heated isn't calculated.", "The remaining notes are on the crystal's structure and ground state.", "In our tests on oxides and fluorides of Cu or Ag that is beyond divalent, the gap in r²SCAN was typically 45 to 65% narrower than HSE06's, which may itself be too wide."], "caution": "Some of these results are doubtful; see the notes after them.", "structure": {"cell": {"a": 8.658, "c": 3.563}, "sites": [["Li", "4f", 0.167, 0.167, 0], ["Li", "8i", 0.1404, 0.603, 0], ["Cu", "4f", 0.3867, 0.3867, 0], ["O", "4g", 0.3985, 0.6015, 0], ["O", "8i", 0.1776, 0.3877, 0]], "relaxed_in": "r²SCAN", "starting_structure": "a calculated one from the Materials Project"}, "values": {"net_doping_per_cm3": [1e+18, 1e+19, 1e+20, 1e+21], "seebeck_coefficient_microvolt_per_K": {"300 K": [800, 601, 403, 209], "600 K": [902, 704, 506, 311], "900 K": [804, 752, 555, 358]}, "seebeck_coefficient_with_scattering_by_density_of_states_microvolt_per_K": {"300 K": [768, 569, 371, 174], "600 K": [876, 677, 479, 286], "900 K": [null, 728, 542, 346]}, "seebeck_coefficient_by_axis_microvolt_per_K": {"a": {"300 K": [802, 604, 406, 213], "600 K": [913, 714, 516, 322], "900 K": [797, 759, 563, 366]}, "c": {"300 K": [792, 593, 395, 196], "600 K": [859, 661, 462, 265], "900 K": [841, 712, 514, 317]}}, "conductivity_over_relaxation_time_1e18_per_ohm_m_s": {"300 K": [0.0025, 0.025, 0.24, 2.2], "600 K": [0.0015, 0.015, 0.15, 1.4], "900 K": [0.0014, 0.013, 0.13, 1.3]}, "conductivity_over_relaxation_time_by_axis_1e18_per_ohm_m_s": {"a": {"300 K": [0.0028, 0.028, 0.28, 2.5], "600 K": [0.0018, 0.018, 0.18, 1.8], "900 K": [0.0018, 0.016, 0.16, 1.6]}, "c": {"300 K": [0.0018, 0.018, 0.18, 1.6], "600 K": [0.00089, 0.0088, 0.088, 0.83], "900 K": [0.00065, 0.0062, 0.061, 0.59]}}, "undoped_seebeck_coefficient_microvolt_per_K": {"900 K": -627}, "undoped_seebeck_coefficient_with_scattering_by_density_of_states_microvolt_per_K": {"900 K": -852}, "undoped_seebeck_coefficient_by_axis_microvolt_per_K": {"a": {"900 K": -653}, "c": {"900 K": -351}}, "undoped_conductivity_over_relaxation_time_1e18_per_ohm_m_s": {"900 K": 0.00099}, "undoped_conductivity_over_relaxation_time_by_axis_1e18_per_ohm_m_s": {"a": {"900 K": 0.0013}, "c": {"900 K": 0.00026}}, "undoped_carriers_of_each_sign_per_cm3": {"900 K": 1.2e+17}, "fermi_level_below_the_valence_band_top_eV": {"300 K": [-0.2, -0.14, -0.08, -0.01], "600 K": [-0.45, -0.33, -0.21, -0.09], "900 K": [-0.71, -0.53, -0.35, -0.17]}, "conductivity_mass_in_electron_masses": {"300 K": [11, 11, 12, 13], "600 K": [19, 19, 19, 20], "900 K": [22, 22, 22, 22]}, "seebeck_mass_in_electron_masses": {"300 K": [11, 11, 11, 10], "600 K": [12, 12, 12, 12], "900 K": [12, 12, 12, 12]}, "highest_power_factor_over_relaxation_time_1e10_W_per_m_K2_s": {"300 K": 9.5, "600 K": 14, "900 K": 16}, "doping_at_that_power_factor_per_cm3": {"300 K": 1e+21, "600 K": 1e+21, "900 K": 1e+21}, "seebeck_coefficient_at_that_power_factor_microvolt_per_K": {"300 K": 209, "600 K": 311, "900 K": 358}, "gap_of_these_bands_eV": 1.59}, "ground_state": {"method": "r²SCAN", "program": "dft", "energy_above_hull_meV_per_atom": 0, "magnetic_order": "none"}, "notes_on_the_results": {"notes": ["The undoped crystal's own electrons and holes change the coefficient by 10 μV/K or more up to 10¹⁸ per cm³ at 900 K, and the second set's often at heavier doping and lower temperature too. Those values hang on the gap, and on giving electrons and holes the same relaxation time. r²SCAN usually makes a gap too narrow. HSE06 gives these bands a gap of 2.93 eV.", "The holes are so heavy that they may hop rather than move in bands, which the calculation assumes.", "The bands have a gap of 1.59 eV, against a gap of 1.59 eV without spin–orbit coupling.", "Within 0.3 eV of their top, the valence bands have maxima at X (one valley), at X (2 valleys), at A (one valley, 0.09 eV lower), at a point near k = (0, 0, 0.26) (2 valleys, 0.09 eV lower) and further off at other points. Here k is in the reciprocal axes of the conventional cell. Valleys with a barrier of under 15 meV between them count as one. Where two bands cross, the interpolation can make the crossing look like a valley.", "The sums count the calculated bands' states within 1.2 eV of the band edges, with BoltzTraP2's limit on the Fermi function's argument (fd._FD_XMAX) set to 60. For the second set, our script finds the mean squared velocity at each energy in bins of 0.005 meV, on up to eight randomly shifted k-meshes.", "BoltzTraP2 interpolated the bands from 235 k-points that symmetry leaves distinct, and misses further points near the edges by about 1 meV. The crystal's lattice planes lie up to 8.7 Å apart, so each k-point near a band edge was put on a line of 12 across the zone, at right angles to those planes. As a check, the sums were repeated with lines of half as many, with other random shifts. That changes the given tables of Seebeck coefficients and conductivities by 5% or less, with a coefficient's size taken as at least 86 μV/K and at most 500. Any that it changes by over 5%, or doesn't give, is null, as is an axis's coefficient wherever its conductivity is. So is any mass or power factor that rests on one, or itself changes by over 10%, or whose best doping isn't settled.", "The undoped values hang on the gap, and the coefficient above all on the assumption that electrons and holes have the same relaxation time. At 300 and 600 K so few carriers cross the gap that they aren't given.", "The highest power factor is sought among the dopings of 10¹⁷ to 10²¹ per cm³ that give the coefficient the carriers' own sign, and leave the Fermi level within 0.5 eV of the gap. At 300, 600 and 900 K it is still rising at one of those limits."]}, "run_times": {"this_property": ["r²SCAN+SOC single point with band energies, 2 runs (28 atoms, 32 k-points): 17 s (bands at 24 k-points) and 45 s (bands at 78 k-points) on 16 vCPUs (Intel Xeon).", "r²SCAN+SOC single point with band energies (28 atoms, 32 k-points, bands at 179 k-points): 43 s on 16 vCPUs (Intel Xeon).", "BoltzTraP2, band interpolation and Boltzmann transport, 2 runs (28 atoms, 24 bands): 23 s (103 irreducible k-points) and 24 s (235 irreducible k-points) on 4 vCPUs (Intel Xeon).", "BoltzTraP2, band interpolation and search for valleys (28 atoms, 24 bands, 62 irreducible k-points): 3 s on 4 vCPUs (AMD EPYC).", "Together these used 31 vCPU-minutes."]}}